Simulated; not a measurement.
{"formula": "V12CrGa3", "space_group": "Pmmm", "property": "relaxed structure and formation energy", "method": {"name": "r²SCAN", "program": "dft", "known_error": "On magnetic metals in our tests, it missed measured formation enthalpies by 0.08 eV per atom and volumes by 2% on average. Its competing phases and elements may have used any of our builds. Put on one zero, their energies agreed within 0.13 meV per atom in nine of ten, but about one magnetic run in fifty ended in another state."}, "notes": ["A learned potential took the relaxation's first steps, and DFT finished it. No distortion of lower symmetry was looked for, except any that an order of spins or orbitals brings, so the crystal may be unstable against one.", "The hull is built from a list of measured and predicted phases of these elements, in the same method. Most of those were relaxed by a learned potential and then loosely by DFT, which in a few left the potential's cell as it was.", "In our tests the cohesive energies of 22 transition metals missed by 0.4 eV per atom on average, and a compound carries its elements' errors in proportion.", "The states at the Fermi level are averaged over about 0.1 eV.", "A label such as V1 counts that element's sites, in the structure's order.", "The formation energy is relative to bcc V, antiferromagnetic bcc Cr and α-Ga.", "Our list of phases has no other structure of this formula, so none was compared.", "r²SCAN puts the magnetic metals Cr, Fe and Co too low in energy beside many of their compounds, so one that has been made can seem unstable, most of all where that element is among its competing phases. In our tests, the formation energies of CoSb, Co₂P, Zr₂Co, HfCo₂, FeGe, FeSi and Cr₃Si lay about 0.1 to 0.2 eV per atom above measured ones, but those of Pt's alloys with Cr or Fe (CrPt₃, FePt, FePt₃ and Fe₃Pt) lay about as far below.", "r²SCAN can give a metal moments that are too large, or that the real one lacks, and can choose the wrong order."], "structure": {"cell": {"a": 4.748, "b": 4.757, "c": 9.464}, "sites": [["V", "2i", 0.257, 0, 0], ["V", "2j", 0.2524, 0, 0.5], ["V", "2r", 0, 0.5, 0.1218], ["V", "2r", 0, 0.5, 0.3761], ["V", "4v", 0.5, 0.256, 0.2457], ["Cr", "1f", 0.5, 0.5, 0], ["Ga", "1h", 0.5, 0.5, 0.5], ["Ga", "2q", 0, 0, 0.2498]], "relaxed_in": "r²SCAN", "before_relaxation": {"source": "a calculated one from the Alexandria database", "space_group": "Pmmm", "cell": {"a": 4.749, "b": 4.776, "c": 9.508}, "sites": [["V", "2i", 0.2573, 0, 0], ["V", "2j", 0.2502, 0, 0.5], ["V", "2r", 0, 0.5, 0.119], ["V", "2r", 0, 0.5, 0.3725], ["V", "4v", 0.5, 0.2572, 0.2432], ["Cr", "1f", 0.5, 0.5, 0], ["Ga", "1h", 0.5, 0.5, 0.5], ["Ga", "2q", 0, 0, 0.2496]]}}, "values": {"formation_energy_eV_per_atom": -0.181, "energy_above_hull_meV_per_atom": 30, "cohesive_energy_eV_per_atom": 4.43, "band_gap_eV": 0.0, "states_at_fermi_level_per_eV_per_atom": 0.8, "unenhanced_sommerfeld_coefficient_mJ_per_K2_per_mol_of_atoms": 1.88, "density_g_per_cm3": 6.78, "volume_Å3_per_atom": 13.36, "magnetic_order": "ferrimagnetic", "kind_of_order_is_decided_in_this_method": true, "net_moment_μB_per_formula_unit": 3.96, "dimensions_of_bonding": 3, "is_polar": false, "nearest_neighbours_Å": {"V–V": 2.3, "V–Cr": 2.6, "V–Ga": 2.65}, "neighbours": {"V1 and V3": "10 V (2 at 2.30 to 2.44 and 8 at 2.87 to 2.91 Å), 2 Cr at 2.64 Å and 2 Ga at 2.66 to 2.67 Å", "V2 and V4": "10 V (2 at 2.34 to 2.41 and 8 at 2.91 to 2.94 Å) and 4 Ga at 2.65 to 2.66 Å", "V5": "10 V (2 at 2.32 to 2.44 and 8 at 2.87 to 2.94 Å), 1 Cr at 2.60 Å and 3 Ga at 2.67 Å", "Cr": "12 V (4 at 2.60 and 8 at 2.64 Å) [icosahedron]", "Ga1 and Ga2": "12 V at 2.65 to 2.67 Å [icosahedron]"}, "lowest_mixture_of_other_formulas": [{"formula": "V3Ga", "space_group": "Fm-3m", "share_of_atoms": 0.562, "formation_energy_eV_per_atom": -0.278, "structure_is_from": "our own calculations"}, {"formula": "V7Ga", "space_group": "F4_132", "share_of_atoms": 0.375, "formation_energy_eV_per_atom": -0.147, "structure_is_from": "our own calculations"}, {"formula": "Cr", "share_of_atoms": 0.062}], "energy_above_that_mixture_meV_per_atom": 30}, "notes_on_the_results": {"notes": ["The relaxed crystal is itself among the listed phases, one from Alexandria."]}, "run_times": {"relaxation_and_ground_state": ["The learned potential PET-OMat, first guess at the structure, which DFT may not use (16 atoms): 12 s on 4 vCPUs (AMD EPYC).", "r²SCAN single point (16 atoms, 48 k-points, spin-polarised): 7.4 min on 4 vCPUs (AMD EPYC).", "r²SCAN single point (16 atoms, 180 k-points, spin-polarised, light settings): 5.1 min on 16 vCPUs (AMD EPYC).", "r²SCAN relaxation, 3 runs: from 21 s (16 atoms, 180 k-points, 7 steps) to 2.2 min (32 atoms, 98 k-points, spin-polarised, 6 steps) on 16 vCPUs (AMD EPYC), summing to 3.4 min.", "r²SCAN single point (16 atoms, 216 k-points, light settings): 29 s on 4 vCPUs (AMD EPYC).", "r²SCAN single point, 24 runs: from 8 s (16 atoms, 216 k-points, spin-polarised, light settings) to 77 s (32 atoms, 112 k-points, spin-polarised, light settings) on 16 vCPUs (AMD EPYC), summing to 9.6 min.", "r²SCAN single point with band energies (16 atoms, 448 k-points, bands at 207 k-points, spin-polarised): 54 s on 16 vCPUs (AMD EPYC).", "Together these used 5.6 vCPU-hours."]}}